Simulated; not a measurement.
{"formula": "Na2BeSnAs2", "space_group": "P3m1", "property": "band gap", "method": {"name": "HSE06, without phonons or spin–orbit coupling, but for the values that name the coupling", "program": "dft", "known_error": "In our tests on 150 semiconductors to which it gave 1 to 4 eV, HSE06 missed the measured gap by 0.3 eV on average, and was up to about 1 eV too narrow in ionic ones."}, "notes": ["The change that spin–orbit coupling makes to the gap is from HSE06 made self-consistent with it.", "In our tests on 16 gaps under 4 eV, HSE06 with the coupling was 0.2 eV narrower than measured on average, and it can be 1 eV narrower in an ionic crystal."], "values": {"band_gap_eV": 1.04, "gap_type": "indirect", "valence_top_at": "Γ", "conduction_bottom_at": "L", "least_direct_gap_eV": 1.49, "least_direct_gap_at": "A", "band_gap_with_spin_orbit_eV": 0.89, "least_direct_gap_with_spin_orbit_eV": 1.34}, "structure": {"cell": {"a": 3.893, "c": 10.544}, "sites": [["Na", "1a", 0, 0, 0], ["Na", "1a", 0, 0, 0.4232], ["Be", "1b", "1/3", "2/3", 0.2112], ["Sn", "1c", "2/3", "1/3", 0.7482], ["As", "1b", "1/3", "2/3", 0.6146], ["As", "1c", "2/3", "1/3", 0.2088]], "relaxed_in": "r²SCAN", "starting_structure": "a calculated one from the Open Quantum Materials Database"}, "ground_state": {"method": "r²SCAN", "program": "dft", "energy_above_hull_meV_per_atom": 27, "band_gap_eV": 0.87, "band_gap_with_spin_orbit_eV": 0.74, "magnetic_order": "none"}, "run_times": {"this_property": ["HSE06 single point with band energies, 2 runs (6 atoms): 8 s (36 k-points, bands at 2 k-points) and 44 s (144 k-points, bands at 5 k-points) on 16 vCPUs (Intel Xeon).", "HSE06+SOC single point with band energies (6 atoms, 36 k-points, bands at 2 k-points): 1.7 min on 16 vCPUs (Intel Xeon).", "Together these used 41 vCPU-minutes."]}}